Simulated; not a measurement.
{"formula": "TlFeBr2F", "space_group": "P4/mmm", "property": "relaxed structure and formation energy", "method": {"name": "r²SCAN+U (U = 2.5 eV on Fe)", "program": "our DFT code", "known_error": "On oxides and halides with a U in our tests, it missed measured formation enthalpies by 0.03 eV per atom and volumes by 1% on average. Its competing phases and elements may have used any of our builds. Put on one zero, their energies agreed within 0.13 meV per atom in nine of ten, but about one magnetic run in fifty ended in another state."}, "notes": ["A learned potential took the relaxation's first steps, and DFT finished it. No distortion of lower symmetry was looked for, except any that an order of spins or orbitals brings, so the crystal may be unstable against one.", "The values with spin–orbit coupling rest on a further run, with no atom moved and the spins started along c. All the others leave it out. In our tests on six compounds, our DFT code and VASP differed by 0.01 eV per atom on average in the coupling's effect on the formation energy.", "The hull is built from a list of measured and predicted phases of these elements, in the same method. Most of those were relaxed by a learned potential and then loosely by DFT, which in a few left the potential's cell as it was.", "The energies of the metals with a U, and of O₂, F₂ and Cl₂, each have a shift that is fitted to measured formation enthalpies.", "In our tests on fluorides of Cr and Co, the method favoured the metal's higher valence by about 0.2 eV per metal atom, which bears on the energy above the hull.", "The formation energy is relative to hcp Tl, Fe's fitted energy, solid Br₂ and F₂'s fitted energy.", "Our list of phases has no other structure of this formula, so none was compared.", "Its gap is called direct or indirect in the zone of the magnetic cell, which is twice as large as the crystal's primitive cell and folds its bands.", "In our tests on five chlorides and bromides, the gap in r²SCAN with a U was up to 1.5 eV too narrow. We have tested no fluoride, whose gap may be several eV too narrow.", "With spin–orbit coupling a gap in r²SCAN+U is usually too narrow, so it needn't be nearer the real one than the gap without.", "r²SCAN+U can choose the wrong magnetic order, or give one to a crystal that really has none."], "caution": "Some of these results are doubtful; see the notes after them.", "structure": {"cell": {"a": 5.46, "c": 3.95}, "sites": [["Tl", "1a", 0, 0, 0], ["Fe", "1d", 0.5, 0.5, 0.5], ["Br", "2e", 0, 0.5, 0.5], ["F", "1c", 0.5, 0.5, 0]], "relaxed_in": "r²SCAN+U (U = 2.5 eV on Fe)", "before_relaxation": {"source": "a calculated one from the Alexandria database", "space_group": "P4/mmm", "cell": {"a": 5.533, "c": 4.024}, "sites": [["Tl", "1a", 0, 0, 0], ["Fe", "1d", 0.5, 0.5, 0.5], ["Br", "2e", 0, 0.5, 0.5], ["F", "1c", 0.5, 0.5, 0]]}}, "values": {"formation_energy_eV_per_atom": -1.398, "energy_above_hull_meV_per_atom": 15, "band_gap_eV": 2.06, "gap_is_direct": true, "least_direct_gap_eV": 2.06, "density_g_per_cm3": 6.19, "volume_Å3_per_atom": 23.55, "magnetic_order": "antiferromagnetic", "kind_of_order_is_decided_in_this_method": true, "net_moment_μB_per_formula_unit": 0.0, "formation_energy_with_spin_orbit_eV_per_atom": -1.362, "band_gap_with_spin_orbit_eV": 1.73, "dimensions_of_bonding": 3, "is_polar": false, "nearest_neighbours_Å": {"Fe–F": 1.97, "Fe–Br": 2.73, "Tl–Br": 3.37}, "neighbours": {"Tl": "8 Br at 3.37 Å [TlBr₈ cube]", "Fe": "2 F at 1.97 Å (180° apart) and 4 Br at 2.73 Å [FeF₂Br₄ octahedron]", "Br": "2 Fe at 2.73 Å (180° apart) and 4 Tl at 3.37 Å", "F": "2 Fe at 1.97 Å (180° apart)"}, "shortest_distances_of_other_pairs_Å": {"Tl–Tl": 3.95, "Fe–Fe": 3.95}, "lowest_mixture_of_other_formulas": [{"formula": "TlFeBr3", "space_group": "Pnma", "share_of_atoms": 0.5, "formation_energy_eV_per_atom": -0.914, "structure_is_from": "the Materials Project"}, {"formula": "FeF2", "space_group": "P4_2/mnm", "share_of_atoms": 0.3, "formation_energy_eV_per_atom": -2.537, "structure_is_from": "the Materials Project"}, {"formula": "TlBr", "space_group": "Cmcm", "share_of_atoms": 0.2, "formation_energy_eV_per_atom": -0.975, "structure_is_from": "the Materials Project"}], "energy_above_that_mixture_meV_per_atom": 15}, "notes_on_the_results": {"notes": ["Through its 8 Br, Tl shares faces with 2 Tl, edges with 4 Tl and 8 Fe, and corners with 8 Tl. Through its 4 Br and 2 F, Fe shares edges with 8 Tl, and corners with 6 Fe (Fe–F/Br–Fe 180°).", "Occupations of the d shells' natural orbitals, out of 1 for each spin, with U = 2.5 eV on Fe: Fe, majority 1.00 × 4, 0.98 and minority 0.99, 0.12, 0.07, 0.03 × 2.", "The electrons with a U may settle in several states, and this is the lowest that a search found in this cell."]}, "run_times": {"relaxation_and_ground_state": ["The learned potential PET-OMat, first guess at the structure, which DFT may not use (5 atoms): 8 s on 4 vCPUs (AMD EPYC).", "Our DFT code, r²SCAN+U single point, 15 runs: from 7 s (5 atoms, 48 k-points, light settings) to 14 s (10 atoms, 24 k-points, spin-polarised, light settings) on 4 vCPUs (Intel Xeon), summing to 2.5 min.", "Our DFT code, r²SCAN+U search for the lowest filling of the orbitals, 2 runs (spin-polarised, light settings): 10 s (10 atoms, 16 k-points) and 17 s (5 atoms, 36 k-points) on 4 vCPUs (Intel Xeon).", "Our DFT code, r²SCAN+U relaxation, 2 runs (5 atoms, spin-polarised): 19 s (72 k-points, 5 steps) and 26 s (300 k-points, 4 steps) on 4 vCPUs (Intel Xeon).", "Our DFT code, r²SCAN+U relaxation (10 atoms, 192 k-points, spin-polarised, 4 steps): 23 s on 16 vCPUs (Intel Xeon).", "Our DFT code, r²SCAN+U single point with band energies (10 atoms, 192 k-points, bands at 34 k-points, spin-polarised): 22 s on 16 vCPUs (Intel Xeon).", "Our DFT code, r²SCAN+U single point with band energies, 2 runs (10 atoms, spin-polarised): 9 s (3×3×3 k-mesh, bands at 8 k-points) and 23 s (192 k-points, bands at 3 k-points) on 4 vCPUs (Intel Xeon).", "Our DFT code, r²SCAN+U+SOC single point with band energies (10 atoms, 3×3×3 k-mesh, bands at 8 k-points): 20 s on 4 vCPUs (Intel Xeon).", "Our DFT code, r²SCAN+U+SOC single point with band energies (10 atoms, 3×3×3 k-mesh, with a search for the band edges over many further k-points): 22 s on 16 vCPUs (Intel Xeon).", "Together these used 37 vCPU-minutes."]}}